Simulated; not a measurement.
{"formula": "Ag2CdSiTe4", "space_group": "I-42m", "property": "point defect", "of": {"defect": "Al on Si's site"}, "method": {"name": "HSE06 supercell at one k-point, with the atoms held where r²SCAN+rVV10 left them after a search in PBEsol, and corrected for its size", "program": "VASP 6.6.1, with our DFT code for the band gap and the permittivities, and pydefect 0.10.1 for the correction", "known_error": "Only two deep acceptors' levels were checked, which were 0.06 and 0.13 eV deeper than measured."}, "notes": ["Charges from +1 to −1 were calculated, in a supercell of 48 atoms whose images lie 11.7 Å apart. There, at one mean-value k-point, away from Γ, VASP relaxed seven defect structures with PBEsol, and then, with r²SCAN+rVV10, the best at each charge that the defect held. A relaxation stops, often at its first step in the second functional, once it is predicted to gain under 4 meV more in the first or 8 meV in the second, and that gain is counted. One that runs out of steps may have up to 50 meV left. The size correction (after Kumagai and Oba) uses a static permittivity of 11.0 to 12.1 by axis.", "Only the nearest neighbours are listed, so longer bonds may be left out.", "A shallow level's depth isn't the hybrid's own, since the model takes its mass and permittivity from the study in r²SCAN.", "The remaining notes are on the crystal's structure and ground state.", "r²SCAN+rVV10 puts Cu's and Ag's filled d levels too high, so such a compound's gap is typically 0.6 to 1.1 eV too narrow, and can close.", "With spin–orbit coupling a gap in r²SCAN+rVV10 is usually too narrow, so it needn't be nearer the real one than the gap without."], "values": {"host_band_gap_eV": 1.11, "stable_charges": [0, -1], "transition_levels": [{"charges": "0/-1", "above_valence_band_eV": 0.04, "below_conduction_band_eV": 1.07, "kind": "shallow acceptor"}]}, "structure": {"cell": {"a": 6.269, "c": 12.613}, "sites": [["Ag", "4d", 0, 0.5, 0.25], ["Cd", "2a", 0, 0, 0], ["Si", "2b", 0, 0, 0.5], ["Te", "8i", 0.2276, 0.2276, 0.3785]], "relaxed_in": "r²SCAN+rVV10", "starting_structure": "a calculated one, made by putting other elements into a structure from the Materials Project or the Crystallography Open Database and relaxing it with the learned potential PET-OMat"}, "ground_state": {"method": "r²SCAN+rVV10", "program": "our DFT code", "energy_above_hull_meV_per_atom": 13, "magnetic_order": "none"}, "notes_on_the_results": {"notes": ["VASP then ran HSE06 on three of the defect's structures and on the perfect cell, with the atoms held. Those are the states that were stable in r²SCAN or might become so, and the hybrid hasn't tested any other charge. The valence-band top is the perfect cell's highest level, moved by r²SCAN's step from its k-point to the true top, and the gap of 1.1 eV is HSE06's by our DFT code. These values leave out spin–orbit coupling, which narrows the ground state's gap by 0.19 eV.", "As the Fermi level rises through the gap, the defect's charge goes from 0 to −1. (0/−1) is shallow: no deeper state of its hole was found, and a hydrogen-like model with a calculated band mass of 0.45 free-electron masses binds it by roughly 0.044 eV. No positive state was found to be stable in the gap (though the crossing (+1/−1) lies only 0.10 eV inside the valence band).", "Counting from the valence-band top, the study from r²SCAN+rVV10's energies, in the same gap, has (0/−1) shallow, about 0.044 eV from the valence-band top by a hydrogen-like model.", "At a charge of −1, it has 4 Te at 2.60 Å, where Si had 4 Te at 2.53 Å."]}, "run_times": {"this_property": ["Our DFT code, r²SCAN single point, 2 runs (8 atoms): 8 s (36 k-points) and 8 s (147 k-points) on 4 vCPUs (AMD EPYC).", "Our DFT code, r²SCAN single point with band energies, 5 runs (8 atoms): from 7 s (5×5×5 k-mesh, bands at 11 k-points) to 16 s (5×5×5 k-mesh, bands at 61 k-points) on 4 vCPUs, summing to 55 s.", "Our DFT code, HSE06 single point with band energies (8 atoms, 75 k-points, bands at 2 k-points): 79 s on 16 vCPUs (AMD EPYC).", "Our DFT code, HSE06 single point (8 atoms, 75 k-points): 25 s on 16 vCPUs (Intel Xeon 6975P-C).", "Our DFT code, r²SCAN DFPT Γ-point phonons, permittivity and Born charges with their ground state (8 atoms, 147 k-points, further k-points of its own for the field's response): 4.5 min on 4 vCPUs (Intel Xeon 6975P-C).", "pydefect, finite-size charge corrections, 9 runs: 2 to 4 s each on 4 vCPUs, summing to 24 s.", "Its runs, timed or not, include those on the perfect crystal, and the semilocal search for the defect's structures."]}}